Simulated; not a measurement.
{"formula": "CsCuS4", "space_group": "P2_12_12_1", "property": "point defect", "of": {"defect": "Cs vacancy"}, "method": {"name": "r²SCAN+rVV10 supercell at one k-point, searched from several starting structures in PBEsol, corrected for its size, and set against HSE06's band edges", "program": "VASP 6.6.1, with our DFT code for the band edges and the permittivity, and pydefect 0.10.1 for the correction"}, "notes": ["Charges from +3 to −1 were calculated, in a supercell of 48 atoms whose images lie 10.2 Å apart. There, at one mean-value k-point, away from Γ, VASP relaxed twelve defect structures with PBEsol, and then, with r²SCAN+rVV10, the best at each charge that the defect held. A relaxation stops, often at its first step in the second functional, once it is predicted to gain under 4 meV more in the first or 8 meV in the second, and that gain is counted. One that runs out of steps may have up to 50 meV left. The size correction (after Kumagai and Oba) uses a static permittivity of 5.4 to 8.6 by axis.", "The remaining notes are on the crystal's structure and ground state.", "r²SCAN+rVV10 puts Cu's and Ag's filled d levels too high, so such a compound's gap is typically 0.6 to 1.1 eV too narrow, and can close."], "caution": "Some of these results are doubtful; see the notes after them.", "structure": {"cell": {"a": 5.208, "b": 8.713, "c": 13.472}, "sites": [["Cs", "4a", 0.1633, 0.0713, 0.3353], ["Cu", "4a", 0.0338, 0.1423, 0.0623], ["S", "4a", 0.0682, 0.568, 0.9239], ["S", "4a", 0.1212, 0.706, 0.5926], ["S", "4a", 0.1506, 0.3597, 0.8486], ["S", "4a", 0.1818, 0.9007, 0.0963]], "relaxed_in": "r²SCAN+rVV10", "starting_structure": "a measured one from the Crystallography Open Database"}, "values": {"host_band_gap_eV": 2.85, "stable_charges": [0, -1], "further_charges_may_be_stable": true, "transition_levels": [{"charges": "0/-1", "above_valence_band_eV": 0.26, "below_conduction_band_eV": 2.59, "kind": "probably a shallow acceptor"}], "formation_energy_with_fermi_level_at_valence_band_top_eV": {"0": 1.68, "-1": 1.93}, "formation_energy_with_fermi_level_in_mid_gap_eV": 0.51, "growth_for_these_energies": {"favours_the_defect": "most", "chemical_potentials_from_elements_at_0_K_eV": {"Cs": -2.59}, "in_equilibrium_with": ["solid Cs₂S₅ from the Materials Project", "solid CuS₂ from the Materials Project", "solid CsCu₃S₃ from Alexandria"]}, "unpaired_electrons": {"0": 1, "-1": 0}}, "ground_state": {"method": "r²SCAN+rVV10", "program": "our DFT code", "energy_above_hull_meV_per_atom": 5, "magnetic_order": "none"}, "notes_on_the_results": {"notes": ["Aligned by the mean electrostatic potential, HSE06's valence-band top lies 0.55 eV below r²SCAN+rVV10's, and its conduction-band bottom 0.31 eV above r²SCAN+rVV10's, whose gap is 1.99 eV with the supercell's settings. Unless it is said below, a deep level stays put while those edges move, so its depth changes by that edge's shift.", "At a charge of 0 the hole has a wide orbital made of the band's own states, so that hole's energy is counted from the valence-band top, and moves with it from r²SCAN to HSE06.", "At a charge of 0, with one unpaired electron, its 11 nearest S (at first 3.46 to 3.96 Å away) move about 0.05 Å inwards, and its 3 nearest Cu (at first 3.79 to 4.11 Å away) move by under 0.05 Å on average. At a charge of −1, its 11 nearest S (at first 3.46 to 3.96 Å away) move by under 0.05 Å on average, and its 3 nearest Cu (at first 3.79 to 4.11 Å away) move by under 0.05 Å on average.", "These energies put the crystal 5 meV per atom above its competing phases of other formulas, which is within the functional's error, so it is taken as level with them, which narrows the chemical potentials' range or fixes them.", "The following capture's numbers are only for information, and aren't settled, since a carrier has a wide orbital, which so small a cell confines. At a charge of 0 the defect can capture an electron from the conduction-band bottom, which frees 2.59 eV. The atoms then move, by 1.3 amu^½ Å in mass-weighted distance, and give 0.09 eV to phonons, so the emission peaks at 2.50 eV. Of that relaxation, 0.05 eV is the correction for the cell's size, mostly for the ions' polarisation beyond it. The motion and its forces are only those within the cell. They relax too little within the cell for the phonons' energy to be told from noise, but by a classical estimate the band is 0.16 eV wide at half its height at 300 K. As it came, that energy is 33 meV, for a Huang–Rhys factor of 2.8, which is only for information. The two states' parabolas cross 16.4 eV up, which is the classical barrier to capture without light. Any error in HSE06's gap passes into these energies.", "The charge +1 would be stable if its energy weren't taken to move with the valence-band top from r²SCAN to HSE06. In our runs HSE06 gave about two thirds of such defects a positive charge, so any level near that band may be wrong, and +1 may be stable.", "With the Fermi level at the valence-band top, the formation energy is 1.77 eV at a charge of +1. By these runs that charge is never stable, and in a larger cell the defect may not keep it.", "With the Fermi level less than 0.91 eV below the conduction-band bottom its energy is below zero, so it would form until it had pushed the Fermi level back.", "The level (0/−1) is probably shallow, since nearly all of its depth is the correction for the cell's size. HSE06 often makes so wide a gap too narrow, by a few tenths of an eV or, in the widest, by over 2 eV, so levels may lie further from one edge or both than is given, and one just inside the true gap may be missed. The edges' error also passes into the formation energies of charged states, and of those with a shallow or localised carrier."], "on_the_method": {"known_error": "This sort of defect wasn't checked systematically, but donors' levels deeper than 0.1 eV were 0.4 eV from measured ones on average, and anion vacancies' 0.6 eV; formation energies were 0.5 eV off for Schottky and Frenkel pairs, nearly all in halides, and a like calculation of neutral oxygen vacancies was 0.8 eV off."}}, "run_times": {"this_property": ["Our DFT code, r²SCAN single point (24 atoms, 16 k-points): 16 s on 4 vCPUs (AMD EPYC).", "Our DFT code, r²SCAN single point (24 atoms, 60 k-points): 18 s on 16 vCPUs (AMD EPYC).", "Our DFT code, r²SCAN single point with band energies, 3 runs (24 atoms, 16 k-points): from 12 s (bands at 19 k-points) to 35 s (bands at 48 k-points) on 16 vCPUs (AMD EPYC), summing to 64 s.", "Our DFT code, HSE06 single point with band energies (24 atoms, 20 k-points, bands at 3 k-points): 5.0 min on 32 vCPUs (Intel Xeon).", "Our DFT code, r²SCAN single point with band energies (24 atoms, 54 k-points, bands at 4 k-points): 11 s on 16 vCPUs (AMD EPYC).", "Our DFT code, r²SCAN DFPT Γ-point phonons, permittivity and Born charges with their ground state (24 atoms, 30 k-points, further k-points of its own for the field's response): 2.4 min on 16 vCPUs (AMD EPYC).", "pydefect, finite-size charge corrections, 13 runs: 2 to 3 s each on 4 vCPUs, summing to 28 s.", "Its runs, timed or not, include those on the perfect crystal, and any on an element, but not those behind its hull of competing phases."]}}